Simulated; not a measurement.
{"formula": "TaCl4", "space_group": "C2/m", "property": "relaxed structure and ground state", "method": {"name": "LAK", "program": "VASP 6.6.1", "in_general": "The crystal is relaxed with density functional theory in VASP, a plane-wave PAW code, using LAK, a meta-GGA functional, with spin. DFT starts from a learned potential's guess (PET-MAD or PET-OMat) where that lies near the starting structure, and from the starting structure too where the guess goes far. A few collinear magnetic orders are tried wherever a moment survives, and the relaxation keeps the starting symmetry unless such an order lowers it. All this is at 0 K, for perfectly ordered crystals, without zero-point energy, spin–orbit coupling, a Hubbard U or long-range dispersion forces. VASP gives the energies, forces and stresses, and our own optimiser moves the atoms and the cell, with the stress corrected for the finite cutoff."}, "structure": {"cell": {"a": 11.889, "b": 6.846, "c": 8.183, "beta": 131.57}, "sites": [["Ta", "4g", 0, 0.2174, 0], ["Cl", "4i", 0.216, 0, 0.1855], ["Cl", "4i", 0.313, 0, 0.8394], ["Cl", "8j", 0.0251, 0.2441, 0.305]], "relaxed_in": "LAK", "starting_structure": "a measured one from the Crystallography Open Database", "before_relaxation": {"space_group": "C2/m", "cell": {"a": 11.898, "b": 6.775, "c": 8.145, "beta": 131.53}, "sites": [["Ta", "4g", 0, 0.2203, 0], ["Cl", "4i", 0.2129, 0, 0.1855], ["Cl", "4i", 0.3129, 0, 0.8363], ["Cl", "8j", 0.023, 0.2438, 0.3017]]}}, "values": {"volume_Å3_per_atom": 24.91, "density_g_per_cm3": 4.3, "formation_energy_eV_per_atom": -1.66, "band_gap_eV": 1.53, "least_direct_gap_eV": 1.56, "magnetic_order": "none"}, "measured": ["Measured at an unlisted temperature: a = 11.898 Å, b = 6.775 Å, c = 8.145 Å and β = 131.53° (Zeitschrift für Kristallographie 211, 818, 1996; COD 8103875). The relaxed volume is 1.4% larger. In the measured cell, the relaxed fractional coordinates put every atom within 0.04 Å of its measured place."], "notes_on_the_results": {"notes": ["Relaxed TaCl₄: space group C2/m, 10 atoms in the primitive cell, 24.91 Å³ per atom, 4.30 g/cm³", "Neighbours: Ta has 6 Cl (2 at 2.32, 2 at 2.44 and 2 at 2.56 Å) and 1 Ta at 2.98 Å [TaCl₆ octahedron, uneven bonds, angles 82 to 105°]. Cl1 has 2 Ta at 2.44 Å (75° apart). Cl2 has 2 Ta at 2.56 Å (98° apart). Cl3 has 1 Ta at 2.32 Å.", "The strongest bonds, judged by their lengths, form chains, and the shortest contact between those is Cl–Cl at 3.57 Å.", "Formation energy: −1.660 eV per atom, from bcc Ta (space group Im-3m) and Cl₂ molecules.", "Magnetism: no moments survive from a start with parallel spins.", "Band gap (LAK): 1.53 eV, indirect, from a point near k = (0.44, 0, −0.67) to Γ. The least direct gap is 1.56 eV, at Γ. Here k is in the reciprocal axes of the conventional cell."]}, "run_times": {"this_calculation": ["VASP, LAK single point (10 atoms, 24 k-points, spin-polarised, light settings): 3.3 min on 4 vCPUs (AMD EPYC).", "The learned potential PET-OMat, finite-difference Hessian to precondition DFT's relaxation, 2 runs (10 atoms): 7 to 8 s each on 4 vCPUs.", "VASP, LAK relaxation, 2 runs (10 atoms): 2.4 min (24 k-points, 5 steps) and 3.1 min (100 k-points, 3 steps) on 16 vCPUs (AMD EPYC).", "VASP, LAK single point with band energies (10 atoms, 45 k-points, bands at 86 k-points): 4.2 min on 16 vCPUs (Intel Xeon).", "Together these used 2.8 vCPU-hours."]}}